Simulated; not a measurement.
{"material": "Ni₃In₇ with Zn on 1 of 6 Ni sites", "family": "alloyed compounds of solder joints and wire bonds", "design": {"compound": "Ni3In7", "pad_additive": "Zn", "pad_percent": 20, "solder_additive": "none", "solder_percent": 20}, "formula": "Ni5ZnIn14", "started_from": "a structure of the plain compound from a list of calculated crystals, copied from a like compound's, which a learned potential may have relaxed", "space_group_of_that_start": "Im-3m", "method": "r²SCAN, at 0 K, with the cell and atoms relaxed and without spin–orbit coupling", "check_against_measurements": {"summary": "For plain compounds the change of volume passed its check against diffraction, where differences between two missed by 1.6 percentage points (root mean square, 106 crystals), or 2.1 for those of Fe and Co (19). So did an additive's effect on it in alloys without Fe or Co, missing by 0.8 in 10 series. The heat was compared with calorimetry on 52 crystals, and on 11 additions, whose effects it missed by 3.7 kJ for each mole of atoms, against a bar of 2.5, and the energy above rivals is unchecked.", "properties": {"change of volume": {"bar": "missed, with an error in an additive's effect of 1.01 percentage points in alloys with Fe or Co, the only ones that missed, against a bar of 1 and 1.7 for predicting no change", "least_change_taken_as_resolved": "2.2 percentage points"}, "heat of reaction": {"bar": "missed, with an error in a change of 11 kJ for each mole of atoms, against a bar of 8 and 27 for predicting no change", "least_change_taken_as_resolved": "11.1 kJ/mol of atoms"}}}, "warnings": "The compound is in the lowest of the ordered structures that were tried, which isn't always the one that is known, and it may form only when hot or under pressure. Most measured compounds of Cu, Ni, Fe and Co give out more heat than is calculated, so a positive heat needn't mean that one doesn't form. The rivals are the elements and a list of binary compounds, calculated in the same way, with no solid solutions or ternary compounds. Phonons aren't tested.", "volume_change_on_forming_from_the_solid_elements_percent": -8.56, "heat_of_formation_kJ_per_mole_of_atoms": -13.91, "energy_above_its_rivals_kJ_per_mole_of_atoms": 1.18, "rivals_lowest_mixture_by_shares_of_the_atoms": {"In": 0.138, "Ni2Zn11": 0.059, "Ni3In7": 0.803}, "largest_move_of_an_atom_on_relaxing_angstrom": 0.18, "largest_strain_of_the_cells_shape_percent": 0.7, "passes_the_test_of_stability": true, "test_of_stability": "On relaxing, no atom moves by over 0.6 Å and the cell's shape strains by at most 12%. The crystal also lies at most 5 kJ for each mole of atoms above its rivals, or, if the compound without additives already lies above its own rivals, at most 5 kJ more than that.", "volume_cubic_angstrom_per_atom": 19.881, "density_g_per_cm3": 8.212, "structure_before_relaxing": {"cell_angstrom": [[-4.6271, 4.6271, 4.6271], [4.6271, -4.6271, 4.6271], [4.6271, 4.6271, -4.6271]], "symbols": ["In", "In", "In", "In", "In", "In", "In", "In", "In", "In", "In", "In", "In", "In", "Ni", "Ni", "Ni", "Ni", "Ni", "Zn"], "fractional_positions": [[0.25, 0.5, 0.75], [0.0, 0.0, 0.67662], [0.0, 0.0, 0.32338], [0.5, 0.75, 0.25], [0.25, 0.75, 0.5], [0.67662, 0.67662, 0.67662], [-0.0, 0.67662, 0.0], [0.32338, 0.0, 0.0], [0.75, 0.25, 0.5], [0.32338, 0.32338, 0.32338], [0.0, 0.32338, 0.0], [0.5, 0.25, 0.75], [0.67662, 0.0, 0.0], [0.75, 0.5, 0.25], [0.65289, 0.0, 0.65289], [0.65289, 0.65289, 0.0], [0.34711, 0.0, 0.34711], [-0.0, 0.34711, 0.34711], [0.0, 0.65289, 0.65289], [0.34711, 0.34711, 0.0]]}, "structure_after_relaxing": {"cell_angstrom": [[-4.6169, 4.6169, 4.6634], [4.6169, -4.6169, 4.6634], [4.6169, 4.6169, -4.6634]], "symbols": ["In", "In", "In", "In", "In", "In", "In", "In", "In", "In", "In", "In", "In", "In", "Ni", "Ni", "Ni", "Ni", "Ni", "Zn"], "fractional_positions": [[0.25753, 0.51525, 0.74228], [-0.01323, -0.01323, 0.67071], [-0.00186, -0.00186, 0.32417], [0.51525, 0.77296, 0.25772], [0.25374, 0.75374, 0.5], [0.67397, 0.67397, 0.67583], [-0.00186, 0.67397, -0.0], [0.31606, -0.01323, -0.0], [0.75374, 0.25374, 0.5], [0.31606, 0.31606, 0.32929], [-0.01323, 0.31606, -0.0], [0.51525, 0.25753, 0.74228], [0.67397, -0.00186, -0.0], [0.77296, 0.51525, 0.25772], [0.64514, -0.00163, 0.64677], [0.63413, 0.63413, -0.0], [0.35161, -0.00163, 0.35323], [-0.00163, 0.35161, 0.35323], [-0.00163, 0.64514, 0.64677], [0.35405, 0.35405, -0.0]]}, "additives_sites": "One ordered arrangement, the lowest that the learned potential PET-MAD found on relaxing candidates. It also gave the starting volume.", "unused_percentage": "Where the design's additive is \"none\", nothing is added, and the percentage beside it has no effect.", "run_times": ["search of arrangements with the learned potential PET-MAD (20 atoms): 10 s on 16 vCPUs (AMD EPYC).", "r²SCAN relaxation of the cell, 2 runs (20 atoms): 228 to 316 s each on 16 vCPUs (AMD EPYC).", "r²SCAN bands in the DFT code (20 atoms): 44 s on 16 vCPUs (AMD EPYC)."]}